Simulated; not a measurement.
{"series": "The I2 stacking fault on (0 0 0 1) in hcp Ti, by biaxial strain", "what_changes": "the biaxial strain", "about": "These values are gathered from the members' own records, and the series may have further members that aren't given here. A pair of members is compared in the methods that have both. The methods disagree on it if two put it in opposite orders, each by more than any stated margin, and it's otherwise too close to tell if one is within that margin. Signs are counted likewise. A percentage is null where the mean size is within the margin. Agreement between methods doesn't show that they're right.", "quantities": [{"quantity": "the fault's energy, in mJ/m²", "methods_and_checks": [{"for": ["−2% of biaxial strain", "+2% of biaxial strain"], "about": "r²SCAN relaxed a member in our DFT code, with plane waves and PAW, and any other functional is a single point on that structure, scaled to its own volume but for HSE06 and TASK. The strain lies in the fault's plane, and the crystal is free along the normal. Against measured intrinsic faults in eight fcc metals, three of them from compilations, the median error was 7% (11 mJ/m²) in r²SCAN, 9% in PBEsol and 21% in RPBE. Other stackings weren't checked, nor any hcp metal but Co. The effect of strain or of carriers hasn't been checked against measurements."}, {"for": ["none"], "about": "r²SCAN relaxed a member in our DFT code, with plane waves and PAW, and any other functional is a single point on that structure, scaled to its own volume but for HSE06 and TASK. Against measured intrinsic faults in eight fcc metals, three of them from compilations, the median error was 7% (11 mJ/m²) in r²SCAN, 9% in PBEsol and 21% in RPBE. Other stackings weren't checked, nor any hcp metal but Co."}], "members": [{"member": "−2% of biaxial strain", "r2SCAN": 331.0, "PBEsol": 312.0, "RPBE": 285.0, "LDA": 318.0}, {"member": "none", "r2SCAN": 343.0, "PBEsol": 324.0, "RPBE": 295.0, "LDA": 334.0}, {"member": "+2% of biaxial strain", "r2SCAN": 364.0, "PBEsol": 343.0, "RPBE": 314.0, "LDA": 356.0, "r2SCAN in VASP": 358.0}], "agreement": {"margin": 2.0, "all methods": {"on_each_member's_sign": {"agree": 3, "disagree": 0}, "on_each_pair's_order": {"agree": 3, "disagree": 0}}, "PBEsol against r2SCAN": {"on_each_member's_sign": {"agree": 3, "disagree": 0}, "on_each_pair's_order": {"agree": 3, "disagree": 0}, "mean_difference": -19.7, "mean_absolute_difference_as_percent_of_the_mean_size": 5.7, "mean_absolute_difference_in_changes_between_members_as_percent_of_their_mean_size": 6.1}, "RPBE against r2SCAN": {"on_each_member's_sign": {"agree": 3, "disagree": 0}, "on_each_pair's_order": {"agree": 3, "disagree": 0}, "mean_difference": -48.0, "mean_absolute_difference_as_percent_of_the_mean_size": 13.9, "mean_absolute_difference_in_changes_between_members_as_percent_of_their_mean_size": 12.1}, "LDA against r2SCAN": {"on_each_member's_sign": {"agree": 3, "disagree": 0}, "on_each_pair's_order": {"agree": 3, "disagree": 0}, "mean_difference": -10.0, "mean_absolute_difference_as_percent_of_the_mean_size": 2.9, "mean_absolute_difference_in_changes_between_members_as_percent_of_their_mean_size": 15.2}}}]}